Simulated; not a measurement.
{"formula": "Mg(O2)F2", "space_group": "C2/m", "property": "Bader charges", "method": {"name": "r²SCAN+rVV10, with Bader's analysis of the density", "program": "our DFT code", "known_error": "In our tests on over 100 crystals, our DFT code's and VASP's mean charges of an element differed by 0.01 e in the median, and by about 0.3 e at most, in perchlorates, where our DFT code's match a calculation with all the electrons."}, "notes": ["A Bader charge is not an oxidation state: in a salt it's usually smaller, and in an alloy it also counts how the atoms share the space.", "Our own script averages the atoms' charges, and gives any maximum of the density on a bond between two like atoms of a non-metal or metalloid to those atoms.", "The remaining notes are on the crystal's structure and ground state.", "Where the moments lie on non-metals, the gap in r²SCAN+rVV10 can be far narrower than a hybrid functional's.", "r²SCAN+rVV10 can choose the wrong magnetic order, or give one to a crystal that really has none."], "caution": "The crystal's structure or ground state is in some doubt; see the notes after the results.", "values": {"mean_charges_e": {"Mg": 1.79, "O": 0.0, "F": -0.89}, "mean_basin_volumes_Å3": {"Mg": 4.6, "O": 14.8, "F": 15.5}}, "structure": {"cell": {"a": 5.302, "b": 3.046, "c": 8.068, "beta": 89.94}, "sites": [["Mg", "2a", 0, 0, 0], ["O", "4i", 0.0152, 0, 0.4261], ["F", "4i", 0.333, 0, 0.1157]], "relaxed_in": "r²SCAN+rVV10", "starting_structure": "a calculated one from the Alexandria database"}, "ground_state": {"method": "r²SCAN+rVV10", "program": "our DFT code", "energy_above_hull_meV_per_atom": 81, "magnetic_order": "antiferromagnetic"}, "notes_on_the_results": {"notes": ["The remaining notes are on the crystal's structure and ground state.", "In its magnetic order, a distortion strains the crystal by up to 0.8% and shifts atoms by up to 0.04 Å, which is averaged out in the structure that is given."]}, "run_times": {"this_property": ["Our DFT code, r²SCAN+rVV10 single point with Bader charges (10 atoms, 288 k-points, spin-polarised): 21 s on 16 vCPUs (AMD EPYC)."]}}